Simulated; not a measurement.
{"formula": "Ge3(PO4)F3", "space_group": "R3", "property": "elastic stiffness", "method": {"name": "r²SCAN, from the stresses under small strains with the atoms relaxed, at 0 K", "program": "dft", "known_error": "In our tests of r²SCAN on semiconductors and insulators without moments, the bulk modulus was typically 6% from the measured one (167 crystals), and the shear modulus 4%, mostly too high (57)."}, "notes": ["The remaining notes are on the crystal's structure and ground state.", "The gap in r²SCAN is typically 20 to 30% too narrow, by our tests."], "caution": "Some of these results are doubtful; see the notes after them.", "values": {"bulk_modulus_GPa": null, "shear_modulus_GPa": null, "young_modulus_GPa": null, "poisson_ratio": null, "elastically_stable": null, "elastic_constants_GPa": null, "density_g_per_cm3": 3.47}, "structure": {"cell": {"a": 11.607, "c": 4.557}, "sites": [["Ge", "9b", 0.1005, 0.5391, 0], ["P", "3a", 0, 0, 0.8659], ["O", "3a", 0, 0, 0.529], ["O", "9b", 0.0938, 0.9507, 0.9725], ["F", "9b", 0.1299, 0.3965, 0.0701]], "relaxed_in": "r²SCAN", "starting_structure": "a calculated one from the Open Quantum Materials Database"}, "ground_state": {"method": "r²SCAN", "program": "dft", "energy_above_hull_meV_per_atom": 24, "magnetic_order": "none"}, "notes_on_the_results": {"notes": ["A strain of about 1% moves atoms by up to 0.34 Å, and that cell ends about 6 meV per atom below the relaxed crystal. So the crystal is unstable, or only a small barrier keeps it from a lower structure, and there are no reliable elastic constants. Atoms of the site Ge move furthest, one of them roughly along [112], under the strain ε₁ = +0.2%, ε₂ = +0.8%, ε₆ = −0.9% (x along a and y in the plane of a and b).", "A linear fit to the stresses all the same gives, in GPa, C₁₁ = 52.5, C₁₂ = −16.3, C₁₃ = 5.1, C₃₃ = 61.8, C₄₄ = −10.0, C₁₄ = 3.0, C₁₅ = −0.4 (atoms relaxed under strains of about 1%, x along a and y in the plane of a and b). By those the crystal would be mechanically unstable, but such a fit can't show that it is. These numbers may be far off, and don't count as results.", "That fit includes the lower structure's stress, so its numbers aren't this crystal's.", "The remaining notes are on the crystal's structure and ground state.", "The crystal's relaxation moved far from the starting structure."]}, "run_times": {"this_property": ["r²SCAN relaxation in a fixed cell for the elastic constants, 4 runs (11 atoms, 112 k-points): from 30 s to 38 s (both of those: 10 steps) on 16 vCPUs (AMD EPYC), summing to 2.2 min."]}}